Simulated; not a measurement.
{"series": "O at the N vacancy of GaN in a stack of SiO₂ on the polar faces of GaN, by its depth at interface 1, the Ga face, (0001), of GaN under SiO₂", "what_changes": "its depth, and with it the local bonds and strain, which differ from site to site", "about": "These values are gathered from the members' own records, and the series may have further members that aren't given here. A pair of members is compared in the methods that have both. The methods disagree on it if two put it in opposite orders, each by more than any stated margin, and it's otherwise too close to tell if one is within that margin. Signs are counted likewise. A percentage is null where the mean size is within the margin. Agreement between methods doesn't show that they're right.", "quantities": [{"quantity": "the binding energy against the free atoms or radicals, in eV, with the Fermi level at mid-gap in GaN", "methods_and_checks": ["Plane-wave PAW DFT, with waves that fade out about a cutoff of 510 eV and end at 561, the one k-point (¼, ¼, ¼) and 0.01 eV of Gaussian smearing. The meta-GGA r²SCAN and the screened hybrid HSE06 each relaxed all the atoms, at a fixed lattice. The learned potential PET-MAD proposed the forms. Each defect is in its lowest held charge, and a group such as OH is whole unless a note says otherwise. A layer's band edges are calculated apart, in the same functional on a k-mesh, and lined up by the potential at its inner atoms. They are the bulk material's, and lack a thin layer's confinement, though a monolayer's are those of the lone sheet. A crystal's have r²SCAN's shift from spin–orbit coupling, which nothing else has, and a glass's lie in the tails of its bands. Against 10 measured activation energies of H₂'s reaction with dangling bonds and of the H's loss, with zero-point terms, HSE06 was 0.35 eV off on average (16% of their size). That missed our marks, but beat predicting no change between like cases. The others' mean misses were: HISS 0.36 eV (17%), r²SCAN 0.39 eV (18%). At the Si and Ge of a channel, its barriers counted from H₂ in the gas were on average 0.33 eV too low (21%), and its energies to free an H atom 0.48 eV too high (18%). Some of the measured barriers count from H₂ dissolved in the oxide, which could move that first error by 0.1 eV (6%) either way. Those are all in Si, SiGe, SiC or SiO₂, and no other material's, passivant's or step's energy was checked. r²SCAN's anharmonic X–H stretches were on average 2.6% from 12 measured ones, some of them on free surfaces. That failed our check, as it did no better between like cases than predicting no change. Against 10 measured levels of dangling bonds at Si and SiC under SiO₂, HSE06 was 0.58 eV off on average (28% of the gap). That failed our check, as it did no better between like cases than predicting no change. On Si its +1/0 levels were on average 0.31 eV too low (28%), and its 0/−1 levels 0.13 eV too high (12%). On SiC those of a C adatom over a second-layer C, which may not be the measured centre, were 2.01 eV too high (62%). On the hollow site, which was tried afterwards, its +1/0 level was 0.43 eV too low (13%), and its 0/−1 level 0.92 eV too high (28%). Against 46 measured levels of main-group defects in bulk crystals, placed in the middle of such stacks' channels, HSE06 gave a value for 43, and was 0.13 eV off on average (7% of the gap). That missed our marks, but beat predicting no change between like cases. Against 24 measured levels of transition metals placed likewise, HSE06 was 0.18 eV off on average (13% of the gap). That passed our check. Against 9 measured levels in insulators, which are less surely assigned, HSE06 gave a value for 7, and was 0.54 eV off on average (8% of the insulator's calculated gap), mostly too low. That missed our marks, but beat predicting no change between like cases. Against 36 measured valence offsets at insulators, HSE06 was 0.73 eV off on average (36% of their size), mostly too low. That missed our marks, but beat predicting no change between like cases. HSE06's isotropic hyperfine couplings were a median of 22% from 9 measured ones. That missed our marks, but beat predicting no change between like cases. For SiO₂ on the polar faces of GaN, the HSE06 barrier for holes from GaN into amorphous SiO₂, at its (0001) face, is 1.16 eV (53%) under the median of 4 laboratories' measurements, which span 1.4 eV. For SiO₂ on the polar faces of GaN, the HSE06 barrier for holes from GaN into amorphous SiO₂, at its (000-1) face, is 1.60 eV (60%) under the median of 2 laboratories' measurements, which span 1.1 eV. For SiO₂ on the polar faces of GaN, the HSE06 barrier for electrons from GaN into amorphous SiO₂, at its (0001) face, is 0.31 eV (11%) over one laboratory's measurement. For SiO₂ on the polar faces of GaN, the HSE06 barrier for electrons from GaN into amorphous SiO₂, at its (000-1) face, is 1.10 eV (52%) over one laboratory's measurement."], "members": [{"member": "at a depth of 1.3 Å (N133, which was bonded to four Ga)", "note": "At mid-gap HSE06 has the charge +1 when bare, and +1 with the passivant. Bare: In HSE06's charge +3, +2, +1, 0 and −1 a neighbouring O has moved into the vacant site and left its own, which makes another defect. So a level between such a charge and another joins two different defects. Bare: In HSE06 these atoms have left their sites in the clean stack, by up to 2.4 Å: in charge +3, +2, 0 and −1, O152. The energies and levels of such a charge include that rearrangement. Bare: In charge −3 the atoms ended in different forms in HSE06 and r²SCAN, so part of their difference is one of structure. Bare: In HSE06's charge +3 and +2 the defect's rebonding has left Si182 short of a bond, about 5 Å away and 4.1 Å into the amorphous SiO₂ from interface 1, the Ga face, (0001), of GaN under SiO₂. A carrier on such an atom counts as staying at the defect, but the place given doesn't follow it there. ", "HSE06": 7.0, "HISS": 7.18, "r²SCAN": 7.26}, {"member": "at a depth of 3.9 Å (N101, which was bonded to four Ga)", "note": "At mid-gap HSE06 has the charge +1 when bare, and +1 with the passivant. ", "HSE06": 7.86, "HISS": 8.12, "r²SCAN": 8.2}, {"member": "at a depth of 6.5 Å (N68, which was bonded to four Ga)", "note": "At mid-gap HSE06 has the charge +1 when bare, and +1 with the passivant.", "HSE06": 7.87, "HISS": 8.14, "r²SCAN": 8.21}], "agreement": {"margin": 0.05, "all methods": {"on_each_member's_sign": {"agree": 3, "disagree": 0}, "on_each_pair's_order": {"agree": 2, "disagree": 0, "too_close_to_tell": 1}}, "HISS against HSE06": {"on_each_member's_sign": {"agree": 3, "disagree": 0}, "on_each_pair's_order": {"agree": 2, "disagree": 0, "too_close_to_tell": 1}, "mean_difference": 0.237, "mean_absolute_difference_as_percent_of_the_mean_size": 3.1, "mean_absolute_difference_in_changes_between_members_as_percent_of_their_mean_size": 10.3}, "r²SCAN against HSE06": {"on_each_member's_sign": {"agree": 3, "disagree": 0}, "on_each_pair's_order": {"agree": 2, "disagree": 0, "too_close_to_tell": 1}, "mean_difference": 0.313, "mean_absolute_difference_as_percent_of_the_mean_size": 4.1, "mean_absolute_difference_in_changes_between_members_as_percent_of_their_mean_size": 9.2}}}, {"quantity": "the energy that passivation takes up, in eV, with atoms exchanged with their elements and the Fermi level at mid-gap in GaN", "methods_and_checks": ["Plane-wave PAW DFT, with waves that fade out about a cutoff of 510 eV and end at 561, the one k-point (¼, ¼, ¼) and 0.01 eV of Gaussian smearing. The meta-GGA r²SCAN and the screened hybrid HSE06 each relaxed all the atoms, at a fixed lattice. The learned potential PET-MAD proposed the forms. Each defect is in its lowest held charge, and a group such as OH is whole unless a note says otherwise. A layer's band edges are calculated apart, in the same functional on a k-mesh, and lined up by the potential at its inner atoms. They are the bulk material's, and lack a thin layer's confinement, though a monolayer's are those of the lone sheet. A crystal's have r²SCAN's shift from spin–orbit coupling, which nothing else has, and a glass's lie in the tails of its bands. Against 10 measured activation energies of H₂'s reaction with dangling bonds and of the H's loss, with zero-point terms, HSE06 was 0.35 eV off on average (16% of their size). That missed our marks, but beat predicting no change between like cases. The others' mean misses were: HISS 0.36 eV (17%), r²SCAN 0.39 eV (18%). At the Si and Ge of a channel, its barriers counted from H₂ in the gas were on average 0.33 eV too low (21%), and its energies to free an H atom 0.48 eV too high (18%). Some of the measured barriers count from H₂ dissolved in the oxide, which could move that first error by 0.1 eV (6%) either way. Those are all in Si, SiGe, SiC or SiO₂, and no other material's, passivant's or step's energy was checked. r²SCAN's anharmonic X–H stretches were on average 2.6% from 12 measured ones, some of them on free surfaces. That failed our check, as it did no better between like cases than predicting no change. Against 10 measured levels of dangling bonds at Si and SiC under SiO₂, HSE06 was 0.58 eV off on average (28% of the gap). That failed our check, as it did no better between like cases than predicting no change. On Si its +1/0 levels were on average 0.31 eV too low (28%), and its 0/−1 levels 0.13 eV too high (12%). On SiC those of a C adatom over a second-layer C, which may not be the measured centre, were 2.01 eV too high (62%). On the hollow site, which was tried afterwards, its +1/0 level was 0.43 eV too low (13%), and its 0/−1 level 0.92 eV too high (28%). Against 46 measured levels of main-group defects in bulk crystals, placed in the middle of such stacks' channels, HSE06 gave a value for 43, and was 0.13 eV off on average (7% of the gap). That missed our marks, but beat predicting no change between like cases. Against 24 measured levels of transition metals placed likewise, HSE06 was 0.18 eV off on average (13% of the gap). That passed our check. Against 9 measured levels in insulators, which are less surely assigned, HSE06 gave a value for 7, and was 0.54 eV off on average (8% of the insulator's calculated gap), mostly too low. That missed our marks, but beat predicting no change between like cases. Against 36 measured valence offsets at insulators, HSE06 was 0.73 eV off on average (36% of their size), mostly too low. That missed our marks, but beat predicting no change between like cases. HSE06's isotropic hyperfine couplings were a median of 22% from 9 measured ones. That missed our marks, but beat predicting no change between like cases. For SiO₂ on the polar faces of GaN, the HSE06 barrier for holes from GaN into amorphous SiO₂, at its (0001) face, is 1.16 eV (53%) under the median of 4 laboratories' measurements, which span 1.4 eV. For SiO₂ on the polar faces of GaN, the HSE06 barrier for holes from GaN into amorphous SiO₂, at its (000-1) face, is 1.60 eV (60%) under the median of 2 laboratories' measurements, which span 1.1 eV. For SiO₂ on the polar faces of GaN, the HSE06 barrier for electrons from GaN into amorphous SiO₂, at its (0001) face, is 0.31 eV (11%) over one laboratory's measurement. For SiO₂ on the polar faces of GaN, the HSE06 barrier for electrons from GaN into amorphous SiO₂, at its (000-1) face, is 1.10 eV (52%) over one laboratory's measurement."], "members": [{"member": "at a depth of 1.3 Å (N133, which was bonded to four Ga)", "note": "At mid-gap HSE06 has the charge +1 when bare, and +1 with the passivant. Bare: In HSE06's charge +3, +2, +1, 0 and −1 a neighbouring O has moved into the vacant site and left its own, which makes another defect. So a level between such a charge and another joins two different defects. Bare: In HSE06 these atoms have left their sites in the clean stack, by up to 2.4 Å: in charge +3, +2, 0 and −1, O152. The energies and levels of such a charge include that rearrangement. Bare: In charge −3 the atoms ended in different forms in HSE06 and r²SCAN, so part of their difference is one of structure. Bare: In HSE06's charge +3 and +2 the defect's rebonding has left Si182 short of a bond, about 5 Å away and 4.1 Å into the amorphous SiO₂ from interface 1, the Ga face, (0001), of GaN under SiO₂. A carrier on such an atom counts as staying at the defect, but the place given doesn't follow it there. ", "HSE06": -4.28, "HISS": -4.65, "r²SCAN": -4.43}, {"member": "at a depth of 3.9 Å (N101, which was bonded to four Ga)", "note": "At mid-gap HSE06 has the charge +1 when bare, and +1 with the passivant. ", "HSE06": -5.14, "HISS": -5.59, "r²SCAN": -5.37}, {"member": "at a depth of 6.5 Å (N68, which was bonded to four Ga)", "note": "At mid-gap HSE06 has the charge +1 when bare, and +1 with the passivant.", "HSE06": -5.16, "HISS": -5.61, "r²SCAN": -5.38}], "agreement": {"margin": 0.05, "all methods": {"on_each_member's_sign": {"agree": 3, "disagree": 0}, "on_each_pair's_order": {"agree": 2, "disagree": 0, "too_close_to_tell": 1}}, "HISS against HSE06": {"on_each_member's_sign": {"agree": 3, "disagree": 0}, "on_each_pair's_order": {"agree": 2, "disagree": 0, "too_close_to_tell": 1}, "mean_difference": -0.423, "mean_absolute_difference_as_percent_of_the_mean_size": 8.7, "mean_absolute_difference_in_changes_between_members_as_percent_of_their_mean_size": 9.1}, "r²SCAN against HSE06": {"on_each_member's_sign": {"agree": 3, "disagree": 0}, "on_each_pair's_order": {"agree": 2, "disagree": 0, "too_close_to_tell": 1}, "mean_difference": -0.2, "mean_absolute_difference_as_percent_of_the_mean_size": 4.1, "mean_absolute_difference_in_changes_between_members_as_percent_of_their_mean_size": 9.1}}}]}